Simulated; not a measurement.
{"formula": "V3NiAu", "space_group": "I4mm", "property": "Bader charges", "method": {"name": "r²SCAN, with Bader's analysis of the density", "program": "our DFT code", "known_error": "In our tests on over 100 crystals, our DFT code's and VASP's mean charges of an element differed by 0.01 e in the median, and by about 0.3 e at most, in perchlorates, where our DFT code's match a calculation with all the electrons."}, "notes": ["Sites are numbered by element in the order of the structure's list, and are given only where an element's atoms differ by 0.05 e or more.", "A Bader charge is not an oxidation state: in a salt it's usually smaller, and in an alloy it also counts how the atoms share the space.", "Our own script averages the atoms' charges, and gives any maximum of the density on a bond between two like atoms of a non-metal or metalloid to those atoms.", "Electrons between the atoms, as in an electride, count as an atom's unless the density has a maximum there.", "The values leave out spin–orbit coupling.", "The remaining notes are on the crystal's structure and ground state.", "r²SCAN can give a metal moments that are too large, or that the real one lacks, and can choose the wrong order."], "structure": {"cell": {"a": 3.04, "c": 14.673}, "sites": [["V", "2a", 0, 0, 0], ["V", "2a", 0, 0, 0.1947], ["V", "2a", 0, 0, 0.5945], ["Ni", "2a", 0, 0, 0.7769], ["Au", "2a", 0, 0, 0.3871]], "relaxed_in": "r²SCAN", "starting_structure": "a calculated one from the Open Quantum Materials Database"}, "values": {"mean_charges_e": {"V": 0.47, "Ni": -0.5, "Au": -0.91}, "charges_of_unlike_sites_e": {"V1": 0.51, "V2": 0.65, "V3": 0.25}, "mean_basin_volumes_Å3": {"V": 11.8, "Ni": 12.9, "Au": 19.4}}, "ground_state": {"method": "r²SCAN", "program": "our DFT code", "energy_above_hull_meV_per_atom": 45, "magnetic_order": "antiferromagnetic"}, "run_times": {"this_property": ["Our DFT code, r²SCAN single point with Bader charges (10 atoms, 800 k-points, spin-polarised): 86 s on 16 vCPUs (AMD EPYC)."]}}